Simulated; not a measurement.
{"formula": "Fe2Cr3O12", "space_group": "P-1", "property": "relaxed structure and formation energy", "method": {"name": "r²SCAN+U (U = 2.5 eV on Fe and 1 eV on Cr)", "program": "dft", "known_error": "On oxides and halides with a U in our tests, it missed measured formation enthalpies by 0.03 eV per atom and volumes by 1% on average. Its competing phases and elements may have used any of our builds. Put on one zero, their energies agreed within 0.13 meV per atom in nine of ten, but about one magnetic run in fifty ended in another state."}, "notes": ["The hull is built from a list of measured and predicted phases of these elements, in the same method. Most of those were relaxed by a learned potential and then loosely by DFT, which in a few left the potential's cell as it was.", "The energies of the metals with a U, and of O₂, F₂ and Cl₂, each have a shift that is fitted to measured formation enthalpies.", "A label such as Fe1 counts that element's sites, in the structure's order.", "The formation energy is relative to Fe's fitted energy, Cr's fitted energy and O₂'s fitted energy.", "In our tests on oxides, the gap in r²SCAN with a U missed measured ones by 0.5 eV on average, and was about as often too wide as too narrow.", "r²SCAN+U can choose the wrong magnetic order, or give one to a crystal that really has none."], "structure": {"cell": {"a": 6.588, "b": 8.327, "c": 9.811, "alpha": 108.18, "beta": 104.91, "gamma": 103.09}, "sites": [["Fe", "2i", 0.0548, 0.2095, 0.0165], ["Fe", "2i", 0.3708, 0.9553, 0.6082], ["Cr", "2i", 0.1254, 0.1115, 0.3406], ["Cr", "2i", 0.2184, 0.6603, 0.2551], ["Cr", "2i", 0.3992, 0.742, 0.8679], ["O", "2i", 0.0162, 0.6992, 0.1449], ["O", "2i", 0.0834, 0.0548, 0.1507], ["O", "2i", 0.1006, 0.9934, 0.6398], ["O", "2i", 0.1782, 0.3174, 0.4166], ["O", "2i", 0.1935, 0.4477, 0.1858], ["O", "2i", 0.2144, 0.7203, 0.4304], ["O", "2i", 0.2347, 0.804, 0.9613], ["O", "2i", 0.2965, 0.5362, 0.766], ["O", "2i", 0.3383, 0.0525, 0.4298], ["O", "2i", 0.3465, 0.2104, 0.0096], ["O", "2i", 0.4226, 0.8547, 0.7546], ["O", "2i", 0.4555, 0.7829, 0.261]], "relaxed_in": "r²SCAN+U (U = 2.5 eV on Fe and 1 eV on Cr)", "before_relaxation": {"source": "a calculated one from the Materials Project", "space_group": "P-1", "cell": {"a": 6.698, "b": 8.491, "c": 9.925, "alpha": 107.57, "beta": 104.58, "gamma": 103.1}, "sites": [["Fe", "2i", 0.0502, 0.2126, 0.0183], ["Fe", "2i", 0.3765, 0.9583, 0.6069], ["Cr", "2i", 0.1163, 0.1054, 0.3383], ["Cr", "2i", 0.2177, 0.6655, 0.2605], ["Cr", "2i", 0.4028, 0.743, 0.8655], ["O", "2i", 0.0208, 0.7178, 0.159], ["O", "2i", 0.0744, 0.0538, 0.149], ["O", "2i", 0.1076, 0.9973, 0.6388], ["O", "2i", 0.1659, 0.3101, 0.413], ["O", "2i", 0.18, 0.4529, 0.1821], ["O", "2i", 0.2225, 0.7196, 0.4383], ["O", "2i", 0.2392, 0.7997, 0.963], ["O", "2i", 0.2967, 0.5414, 0.7566], ["O", "2i", 0.3331, 0.0501, 0.4293], ["O", "2i", 0.3447, 0.2202, 0.0173], ["O", "2i", 0.4294, 0.865, 0.7594], ["O", "2i", 0.4565, 0.7823, 0.2641]]}}, "values": {"formation_energy_eV_per_atom": -1.606, "energy_above_hull_meV_per_atom": 25, "band_gap_eV": 2.14, "gap_is_direct": false, "least_direct_gap_eV": 2.17, "density_g_per_cm3": 3.28, "volume_Å3_per_atom": 13.7, "magnetic_order": "antiferromagnetic", "kind_of_order_is_decided_in_this_method": true, "net_moment_μB_per_formula_unit": 0.0, "dimensions_of_bonding": 3, "is_polar": false, "nearest_neighbours_Å": {"Cr–O": 1.55, "Fe–O": 1.87}, "neighbours": {"Fe1 and Fe2": "6 O at 1.87 to 2.13 Å [FeO₆ octahedron, uneven bonds, angles 77 to 101°]", "Cr1, Cr2 and Cr3": "4 O at 1.55 to 1.71 Å [CrO₄ tetrahedron, uneven bonds]", "O1, O3, O5, O6, O7, O10, O11 and O12": "1 Cr at 1.64 to 1.68 Å and 1 Fe at 1.87 to 2.02 Å (Cr–O–Fe 129 to 166°)", "O2 and O9": "1 Cr at 1.70 to 1.71 Å and 2 Fe at 2.06 to 2.13 Å", "O4 and O8": "1 Cr at 1.55 to 1.57 Å"}, "shortest_distances_of_other_pairs_Å": {"Fe–Fe": 3.2, "Fe–Cr": 3.29, "Cr–Cr": 3.81}, "lowest_mixture_of_other_formulas": [{"formula": "Cr5O12", "space_group": "Pbcn", "share_of_atoms": 0.6, "formation_energy_eV_per_atom": -1.84, "structure_is_from": "the Materials Project"}, {"formula": "Fe2O3", "space_group": "R-3c", "share_of_atoms": 0.294, "formation_energy_eV_per_atom": -1.703, "structure_is_from": "the Materials Project"}, {"formula": "O2", "share_of_atoms": 0.106}], "energy_above_that_mixture_meV_per_atom": -1}, "notes_on_the_results": {"notes": ["DFT reaches this structure both by itself and after a learned potential has taken the relaxation's first steps. No distortion of lower symmetry was looked for, except any that an order of spins or orbitals brings, so the crystal may be unstable against one.", "Through its 6 O, each Fe shares an edge with 1 Fe, and corners with 6 Cr. Through its 4 O, Cr1 shares corners with 5 Fe. Through its 4 O, Cr2 shares corners with 4 Fe. Through its 4 O, Cr3 shares corners with 3 Fe.", "The crystal lies 25 meV per atom above another structure of this formula, one from the Materials Project in space group Pbcn. That structure has a formation energy of −1.631 eV per atom and 14.6 Å³ per atom, and is listed with 68 atoms in its primitive cell. On its own mesh of k-points, that structure's gap is 2.3 eV in r²SCAN+U (a full calculation may find another magnetic order, and a gap that differs by about 1 eV).", "Occupations of the d shells' natural orbitals, out of 1 for each spin, with U = 1 eV on Cr and 2.5 eV on Fe: Fe1, majority 0.99 × 3, 0.98 × 2 and minority 0.24, 0.22, 0.12, 0.11, 0.08; Fe2, majority 0.99 × 3, 0.98 × 2 and minority 0.23 × 2, 0.13, 0.10, 0.09; Cr1, majority 0.46, 0.44 × 2, 0.42, 0.41 and minority 0.46, 0.44 × 2, 0.41, 0.40; Cr2, 0.45, 0.44 × 2, 0.42, 0.41 in both spins. Other sites are left out.", "The band gap is indirect, from the zone-boundary point k = (0.5, 0, −0.5) to Γ. The least direct gap lies at a point near k = (0.43, 0.11, −0.12). Here k is in the reciprocal axes of the conventional cell."]}, "run_times": {"relaxation_and_ground_state": ["The learned potential PET-OMat, first guess at the structure, which DFT may not use (34 atoms): 12 s on 4 vCPUs (Intel Xeon).", "r²SCAN+U single point, 45 runs (spin-polarised): from 7 s (34 atoms, 18 k-points, light settings) to 92 s (68 atoms, 12 k-points, light settings) on 16 vCPUs, summing to 18 min.", "r²SCAN+U single point (34 atoms, 18 k-points, light settings): 25 s on 4 vCPUs (Intel Xeon).", "r²SCAN+U relaxation, 4 runs (34 atoms, spin-polarised): from 15 s (12 k-points, 7 steps) to 43 s (36 k-points, 5 steps) on 16 vCPUs (AMD EPYC), summing to 2.3 min.", "r²SCAN+U single point with band energies, 3 runs (34 atoms, 96 k-points, spin-polarised): from 94 s (bands at 59 k-points) to 5.6 min (bands at 117 k-points) on 16 vCPUs, summing to 11 min.", "Together these used 8.2 vCPU-hours."]}}